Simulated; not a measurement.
{"formula": "Y2BiPuO8", "space_group": "Cmmm", "property": "band gap", "method": {"name": "HSE06, without phonons or spin–orbit coupling", "program": "dft", "known_error": "We have no test on such magnets, and in our tests on four magnetic dioxides of actinides HSE06 missed the measured gap by 0.3 eV on average."}, "notes": ["Whether the gap is direct is judged in the zone of the magnetic cell, which is twice as large as the crystal's primitive cell and folds its bands.", "Spin–orbit coupling, which is left out, may narrow or close this gap.", "In our tests on 266 insulators with bismuth, it took 0.45 eV off the gap in the median, and up to 1.7.", "HSE06 with spin–orbit coupling isn't set up here for magnets.", "The remaining notes are on the crystal's structure and ground state.", "A partly filled 5f shell has several states in r²SCAN, and a calculation can end in one that is up to 0.1 eV per atom above the lowest, with another gap and another ranking of the magnetic orders.", "r²SCAN puts the filled 5f levels of plutonium too high and the empty ones too low, so the real gap may be much wider than r²SCAN's, as it was by 1.5 to 2 eV in our tests of three dioxides.", "The ground state's two gaps alone don't show whether spin–orbit coupling has inverted the bands.", "r²SCAN can choose the wrong magnetic order, or give one to a crystal that really has none."], "caution": "The crystal's structure or ground state is in some doubt; see the notes after the results.", "structure": {"cell": {"a": 7.112, "b": 7.241, "c": 7.015}, "sites": [["Y", "4k", 0, 0, 0.244], ["Bi", "2b", 0.5, 0, 0], ["Pu", "2c", 0.5, 0, 0.5], ["O", "4g", 0.1871, 0, 0], ["O", "4h", 0.2193, 0, 0.5], ["O", "8n", 0, 0.3142, 0.2831]], "relaxed_in": "r²SCAN", "starting_structure": "a calculated one from the Alexandria database"}, "values": {"band_gap_eV": 0.99, "gap_type": "direct", "least_direct_gap_eV": 0.99, "band_gap_with_spin_orbit_eV": null}, "ground_state": {"method": "r²SCAN", "program": "dft", "energy_above_hull_meV_per_atom": 120, "band_gap_eV": 0.56, "band_gap_with_spin_orbit_eV": 0.36, "magnetic_order": "antiferromagnetic"}, "notes_on_the_results": {"notes": ["The remaining notes are on the crystal's structure and ground state.", "The ground state's moments on plutonium are the spins alone, without the orbital moments that spin–orbit coupling brings. The real moments on plutonium, and their order, may be quite different, or they may vanish."]}, "run_times": {"this_property": ["HSE06 single point with band energies (24 atoms, 24 k-points, bands at 9 k-points, spin-polarised): 13 min on 16 vCPUs (Intel Xeon).", "PBEsol+U single point, 6 runs (24 atoms, 9 k-points, spin-polarised): 23 to 42 s each on 4 vCPUs (Intel Xeon), summing to 2.8 min.", "PBEsol+U search for the lowest filling of the orbitals (24 atoms, 9 k-points, spin-polarised, light settings): 2.1 min on 4 vCPUs (Intel Xeon).", "HSE06 single point (24 atoms, 24 k-points, spin-polarised): 11 min on 16 vCPUs (Intel Xeon).", "Together these used 6.7 vCPU-hours."]}}